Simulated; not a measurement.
{"material": "Cu₃Au(111) on Al-ended LiAlO₂(101) (γ-LiAlO₂ structure)", "family": "metal films on oxides and halides", "design": {"metal": "Cu3Au(111)", "substrate": "LiAlO2(101):Al"}, "interface": "Cu₃Au(111) on Al-ended LiAlO₂(101) (γ-LiAlO₂ structure)", "metal_structure": "L1₂", "model": "A clean film on a clean face, at 0 K. It is strained to a common cell with at least six of its atoms to a layer, and never to a smaller one or a multiple of that, even where the two lattices match, so it usually meets the face at many different sites. The work of adhesion is the work to part them, or twice the metal's surface energy if that is less. The contact angle follows from it by the Young–Dupré equation.", "method": "r²SCAN+rVV10 with PAW at 450 eV, in the DFT code. The learned potential PET-MAD searched for the face's reconstruction and the film's placing, and DFT relaxed the lowest that it found, with the ceramic's lower half held and the film's outer layers rigid. There is no dipole correction. Each material's crystal and surface energy, and an insulator's band edges, were calculated once beforehand, and aren't among this design's timed runs.", "check_against_measurements": {"summary": "The work of adhesion was compared with published wetting, mostly read at second hand (Harding 1970, Ogino 1973, Li 1992, Gladkikh 2015, and others). Nearly all is of liquid drops, whose works were divided by 0.78, the median ratio of the liquids' measured tensions to the calculated surface energies. On 46 pairs, changes were 0.73 J/m² off, against 0.84 for predicting none, but changes of substrate alone were no better than predicting none, and Fe, Co and Ni on silica came out about 1 J/m² too low. So the least change is supported only for a change of metal. A single contact angle, fitted to all pairs, does better, at 0.60. Pairs that reacted in the laboratory were left out, though some are allowed here, such as Ti on MgO. The angle was not scored, and the height and the barrier are unchecked. Three pairs that were found later, on Y₂O₃ and BaTiO₃, were missed by 0.4 to 0.6 J/m², and leave those figures nearly as they are. Only 16 of the listed crystals were compared, so the rest are unchecked, as are films of Sb, Bi and compounds.", "properties": {"work of adhesion": {"bar": "missed, with an error in a change of 0.73 J/m² where at most 0.45 was allowed, and 73% of signs right where 80% were needed", "least_change_taken_as_resolved": "0.8 J/m²"}}, "failed": {"a work of adhesion's change between two substrates": "an error in a change of 0.68 J/m², against a bar of 0.45 and 0.60 for predicting no change"}}, "warnings": ["This face's ending names its highest atoms, or an ionic crystal's highest cation, which needn't make up its whole outer plane.", "To fit the cell, the film is strained by over 7% in one direction, far more than a thick film would hold. The work to part is that strained film's, while the metal's surface energy, which sets the contact angle and caps the work of adhesion, is the unstrained one.", "The film is perfectly ordered, and none of its elements is let gather at a face. Its contact angle is only formal."], "work_of_adhesion_J_per_m2": 1.25, "work_to_part_J_per_m2": 1.25, "work_to_part_before_sides_relax_J_per_m2": 2.02, "work_to_part_by_PET_MAD_J_per_m2": 0.98, "given_back_as_sides_relax_J_per_m2": {"film": 0.2, "ceramic": 0.57}, "contact_angle_degrees": 104, "metal_surface_energy_J_per_m2": 1.63, "ceramic_surface_energy_mean_of_both_faces_J_per_m2": 1.73, "first_layer_above_highest_ceramic_atom_angstrom": 1.63, "first_layer_to_nearest_ceramic_atom": {"Au–O": {"least_angstrom": 2.67, "mean_angstrom": 3.09, "film_atoms": 5, "film_atoms_near_the_least": 2, "near_means_within_angstrom": 0.35}, "Au–Al": {"least_angstrom": 2.44, "mean_angstrom": 2.73, "film_atoms": 5, "film_atoms_near_the_least": 3, "near_means_within_angstrom": 0.35}, "Au–Li": {"least_angstrom": 3.98, "mean_angstrom": 4.46, "film_atoms": 5, "film_atoms_near_the_least": 1, "near_means_within_angstrom": 0.35}, "Cu–O": {"least_angstrom": 1.96, "mean_angstrom": 2.45, "film_atoms": 15, "film_atoms_near_the_least": 9, "near_means_within_angstrom": 0.35}, "Cu–Al": {"least_angstrom": 2.48, "mean_angstrom": 2.84, "film_atoms": 15, "film_atoms_near_the_least": 8, "near_means_within_angstrom": 0.35}, "Cu–Li": {"least_angstrom": 3.75, "mean_angstrom": 4.52, "film_atoms": 15, "film_atoms_near_the_least": 3, "near_means_within_angstrom": 0.35}}, "in_the_top_angstrom_of_a_cell_of_the_bare_face": "3 O and 1 Al", "area_angstrom2": 124.7, "film_principal_strains": [0.0948, -0.0477], "angle_as_laid_between_film_shortest_in_plane_bond_and_face_shortest_repeat_degrees": 0.0, "k_mesh": [5, 1, 1], "electron_barrier_with_HSE06_edges_eV": 3.27, "ceramic_HSE06_gap_on_its_mesh_eV": 6.59, "barrier_range_over_the_middle_atoms_eV": 0.54, "barrier_definition": "The bulk's HSE06 conduction edge, lined up on the electrostatic potential at the slab's middle atoms, less the slab's r²SCAN+rVV10 Fermi level. The range is the span of those atoms' line-ups. That span is between single sites of a thin, relaxed slab, and isn't the mean's error. In 173 test designs the innermost atoms alone moved the mean by at most about 0.25 eV.", "bulk_HSE06_and_r2SCAN_edges_seconds_on_16_CPUs": 29, "crystals": ["LiAlO₂ is indexed in P41212, with a = 5.143 Å, c = 6.233 Å, as DFT relaxed it. It started from the Crystallography Open Database's entry 4002659, which PET-MAD relaxed first.", "Cu₃Au is indexed in Pm-3m, with a = 3.716 Å, as DFT relaxed it. It started from the Crystallography Open Database's entry 9013496, which PET-MAD relaxed first."], "structure_relaxed_by_PET_MAD": {"cell_angstrom": [[0.0, -5.143, 0.0], [24.242, 0.0, 0.0], [0.0, 0.0, 30.759]], "elements": ["O", "O", "O", "Al", "Al", "Al", "O", "O", "O", "O", "O", "O", "Al", "Al", "Al", "Al", "Al", "Al", "O", "O", "O", "O", "O", "O", "Al", "Al", "Al", "O", "O", "O", "Li", "Li", "Li", "O", "O", "O", "Li", "Li", "Li", "Li", "Li", "Li", "O", "O", "O", "Li", "Li", "Li", "O", "O", "O", "Al", "Al", "Al", "O", "O", "O", "O", "O", "O", "Al", "Al", "Al", "Al", "Al", "Al", "O", "O", "O", "O", "O", "O", "Al", "Al", "Al", "O", "O", "O", "Li", "Li", "Li", "O", "O", "O", "Li", "Li", "Li", "Li", "Li", "Li", "O", "O", "O", "Li", "Li", "Li", "O", "O", "O", "Al", "Al", "Al", "O", "O", "O", "O", "O", "O", "Al", "Al", "Al", "Al", "Al", "Al", "O", "O", "O", "O", "O", "O", "Al", "Al", "Al", "O", "O", "O", "Li", "Li", "Li", "O", "O", "O", "Li", "Li", "Li", "Li", "Li", "Li", "O", "O", "O", "Li", "Li", "Li", "Cu", "Cu", "Cu", "Cu", "Cu", "Cu", "Cu", "Cu", "Cu", "Cu", "Cu", "Cu", "Cu", "Cu", "Cu", "Au", "Au", "Au", "Au", "Au", "Cu", "Cu", "Cu", "Cu", "Cu", "Cu", "Cu", "Cu", "Cu", "Cu", "Cu", "Cu", "Cu", "Cu", "Cu", "Au", "Au", "Au", "Au", "Au", "Cu", "Cu", "Cu", "Cu", "Cu", "Cu", "Cu", "Cu", "Cu", "Cu", "Cu", "Cu", "Cu", "Cu", "Cu", "Au", "Au", "Au", "Au", "Au", "Cu", "Cu", "Cu", "Cu", "Cu", "Cu", "Cu", "Cu", "Cu", "Cu", "Cu", "Cu", "Cu", "Cu", "Cu", "Au", "Au", "Au", "Au", "Au"], "positions_angstrom": [[19.1, -1.563, 17.071], [3.154, -1.386, 17.22], [11.324, -1.241, 17.215], [17.472, -0.972, 16.925], [1.482, -0.883, 16.944], [9.708, -0.703, 16.793], [17.373, -4.383, 16.793], [1.488, -4.283, 16.809], [9.621, -4.121, 16.738], [21.828, -0.905, 16.481], [5.812, -0.856, 16.318], [13.927, -0.849, 16.43], [22.09, -4.305, 16.481], [5.956, -4.258, 16.41], [14.027, -4.233, 16.359], [20.402, -1.772, 15.924], [4.326, -1.7, 15.921], [12.454, -1.682, 15.94], [20.735, -3.468, 15.82], [4.57, -3.417, 15.817], [12.639, -3.393, 15.791], [16.801, -1.757, 15.539], [0.753, -1.706, 15.6], [8.924, -1.573, 15.519], [16.845, -3.506, 15.369], [0.743, -3.47, 15.439], [8.851, -3.334, 15.385], [23.363, -4.104, 15.272], [7.229, -3.948, 15.228], [15.225, -4.074, 15.087], [23.297, -0.99, 15.007], [7.191, -0.913, 14.942], [15.219, -0.952, 14.911], [19.852, -1.122, 14.391], [3.682, -1.092, 14.405], [11.817, -1.044, 14.432], [19.685, -4.252, 14.444], [3.509, -4.214, 14.456], [11.607, -4.169, 14.424], [18.073, -1.65, 13.921], [1.922, -1.639, 13.914], [10.064, -1.597, 13.859], [17.893, -3.694, 13.968], [1.707, -3.666, 13.973], [9.819, -3.605, 13.932], [22.493, -3.535, 13.533], [6.33, -3.49, 13.508], [14.42, -3.514, 13.44], [22.511, -1.491, 13.29], [6.35, -1.462, 13.273], [14.423, -1.495, 13.25], [20.882, -0.906, 12.979], [4.714, -0.889, 12.986], [12.806, -0.886, 12.978], [20.869, -4.296, 12.783], [4.705, -4.28, 12.789], [12.796, -4.283, 12.772], [17.128, -0.871, 12.432], [0.962, -0.864, 12.436], [9.042, -0.842, 12.431], [17.329, -4.258, 12.399], [1.162, -4.251, 12.405], [9.239, -4.23, 12.394], [23.712, -1.68, 12.001], [7.551, -1.664, 11.997], [15.641, -1.683, 11.987], [23.913, -3.434, 11.973], [7.748, -3.418, 11.965], [15.845, -3.435, 11.956], [20.172, -1.716, 11.595], [4.009, -1.713, 11.603], [12.072, -1.716, 11.616], [20.165, -3.472, 11.402], [4.003, -3.472, 11.402], [12.084, -3.472, 11.402], [18.542, -4.076, 11.124], [2.381, -4.076, 11.124], [10.462, -4.076, 11.124], [18.51, -0.959, 10.96], [2.348, -0.959, 10.96], [10.429, -0.959, 10.96], [23.15, -1.081, 10.438], [6.989, -1.081, 10.438], [15.07, -1.081, 10.438], [23.004, -4.16, 10.406], [6.842, -4.16, 10.406], [14.923, -4.16, 10.406], [21.342, -1.602, 9.969], [5.18, -1.602, 9.969], [13.261, -1.602, 9.969], [21.195, -3.651, 9.987], [5.033, -3.651, 9.987], [13.114, -3.651, 9.987], [17.758, -3.51, 9.478], [1.597, -3.51, 9.478], [9.677, -3.51, 9.478], [17.726, -1.52, 9.306], [1.565, -1.52, 9.306], [9.645, -1.52, 9.306], [24.193, -0.891, 9.026], [8.032, -0.891, 9.026], [16.112, -0.891, 9.026], [24.214, -4.273, 8.824], [8.052, -4.273, 8.824], [16.133, -4.273, 8.824], [20.401, -0.852, 8.418], [4.24, -0.852, 8.418], [12.321, -0.852, 8.418], [20.672, -4.228, 8.41], [4.511, -4.228, 8.41], [12.592, -4.228, 8.41], [18.903, -1.69, 7.976], [2.741, -1.69, 7.976], [10.822, -1.69, 7.976], [19.171, -3.438, 7.983], [3.009, -3.438, 7.983], [11.09, -3.438, 7.983], [23.491, -1.665, 7.586], [7.33, -1.665, 7.586], [15.41, -1.665, 7.586], [23.561, -3.447, 7.369], [7.399, -3.447, 7.369], [15.48, -3.447, 7.369], [21.937, -4.098, 7.212], [5.776, -4.098, 7.212], [13.856, -4.098, 7.212], [21.839, -0.898, 7.146], [5.678, -0.898, 7.146], [13.758, -0.898, 7.146], [18.218, -1.148, 6.477], [2.056, -1.148, 6.477], [10.137, -1.148, 6.477], [18.209, -4.483, 6.793], [2.047, -4.483, 6.793], [10.128, -4.483, 6.793], [17.665, -2.562, 5.5], [1.503, -2.562, 5.5], [9.584, -2.562, 5.5], [16.575, -3.87, 6.081], [0.414, -3.87, 6.081], [8.494, -3.87, 6.081], [16.433, -0.589, 6.254], [0.271, -0.589, 6.254], [8.352, -0.589, 6.254], [6.825, -5.204, 18.814], [1.942, -8.672, 18.675], [21.627, -6.006, 18.699], [16.612, -9.484, 18.745], [11.623, -7.447, 18.885], [9.144, -9.041, 18.759], [4.426, -6.593, 18.826], [23.752, -4.636, 18.855], [18.952, -7.444, 18.891], [14.323, -5.91, 18.561], [6.812, -7.908, 18.853], [2.078, -6.155, 19.344], [21.598, -8.634, 18.928], [16.529, -6.985, 19.128], [11.918, -4.942, 19.014], [9.012, -6.486, 19.058], [4.524, -9.159, 18.856], [23.954, -7.206, 18.752], [19.262, -4.816, 18.951], [14.155, -8.472, 18.79], [8.286, -7.633, 21.107], [3.588, -5.267, 21.044], [22.924, -8.456, 21.022], [18.1, -6.205, 21.003], [13.182, -4.309, 21.04], [10.739, -6.041, 21.02], [5.871, -9.054, 21.045], [0.861, -7.047, 21.147], [20.512, -4.782, 21.067], [15.466, -8.029, 21.084], [8.319, -4.989, 21.048], [3.344, -7.881, 20.861], [22.856, -5.902, 20.949], [17.969, -8.767, 20.872], [13.173, -6.872, 20.834], [10.708, -8.618, 20.934], [5.902, -6.488, 20.958], [1.069, -4.438, 20.993], [20.515, -7.344, 20.943], [15.563, -5.43, 20.946], [9.838, -4.636, 23.114], [4.989, -7.722, 23.114], [24.383, -5.665, 23.114], [19.534, -8.75, 23.114], [14.686, -6.693, 23.114], [7.413, -6.179, 23.114], [2.565, -9.264, 23.114], [21.959, -7.207, 23.114], [17.11, -5.15, 23.114], [12.262, -8.236, 23.114], [9.838, -7.208, 23.114], [4.989, -5.15, 23.114], [24.383, -8.236, 23.114], [19.534, -6.179, 23.114], [14.686, -9.264, 23.114], [7.413, -8.75, 23.114], [2.565, -6.693, 23.114], [21.959, -4.636, 23.114], [17.11, -7.722, 23.114], [12.262, -5.665, 23.114], [6.605, -4.979, 25.259], [1.757, -8.065, 25.259], [21.15, -6.007, 25.259], [16.302, -9.093, 25.259], [11.454, -7.036, 25.259], [9.029, -8.579, 25.259], [4.181, -6.522, 25.259], [23.575, -4.465, 25.259], [18.726, -7.55, 25.259], [13.878, -5.493, 25.259], [6.605, -7.55, 25.259], [1.757, -5.493, 25.259], [21.15, -8.579, 25.259], [16.302, -6.522, 25.259], [11.454, -4.465, 25.259], [9.029, -6.008, 25.259], [4.181, -9.093, 25.259], [23.575, -7.036, 25.259], [18.726, -4.979, 25.259], [13.878, -8.065, 25.259]]}, "structure_relaxed_by_DFT": {"cell_angstrom": [[0.0, -5.143, 0.0], [24.242, 0.0, 0.0], [0.0, 0.0, 30.759]], "elements": ["O", "O", "O", "Al", "Al", "Al", "O", "O", "O", "O", "O", "O", "Al", "Al", "Al", "Al", "Al", "Al", "O", "O", "O", "O", "O", "O", "Al", "Al", "Al", "O", "O", "O", "Li", "Li", "Li", "O", "O", "O", "Li", "Li", "Li", "Li", "Li", "Li", "O", "O", "O", "Li", "Li", "Li", "O", "O", "O", "Al", "Al", "Al", "O", "O", "O", "O", "O", "O", "Al", "Al", "Al", "Al", "Al", "Al", "O", "O", "O", "O", "O", "O", "Al", "Al", "Al", "O", "O", "O", "Li", "Li", "Li", "O", "O", "O", "Li", "Li", "Li", "Li", "Li", "Li", "O", "O", "O", "Li", "Li", "Li", "O", "O", "O", "Al", "Al", "Al", "O", "O", "O", "O", "O", "O", "Al", "Al", "Al", "Al", "Al", "Al", "O", "O", "O", "O", "O", "O", "Al", "Al", "Al", "O", "O", "O", "Li", "Li", "Li", "O", "O", "O", "Li", "Li", "Li", "Li", "Li", "Li", "O", "O", "O", "Li", "Li", "Li", "Cu", "Cu", "Cu", "Cu", "Cu", "Cu", "Cu", "Cu", "Cu", "Cu", "Cu", "Cu", "Cu", "Cu", "Cu", "Au", "Au", "Au", "Au", "Au", "Cu", "Cu", "Cu", "Cu", "Cu", "Cu", "Cu", "Cu", "Cu", "Cu", "Cu", "Cu", "Cu", "Cu", "Cu", "Au", "Au", "Au", "Au", "Au", "Cu", "Cu", "Cu", "Cu", "Cu", "Cu", "Cu", "Cu", "Cu", "Cu", "Cu", "Cu", "Cu", "Cu", "Cu", "Au", "Au", "Au", "Au", "Au", "Cu", "Cu", "Cu", "Cu", "Cu", "Cu", "Cu", "Cu", "Cu", "Cu", "Cu", "Cu", "Cu", "Cu", "Cu", "Au", "Au", "Au", "Au", "Au"], "positions_angstrom": [[19.103, -1.555, 17.058], [3.119, -1.416, 17.209], [11.366, -1.166, 17.224], [17.474, -0.987, 16.903], [1.459, -0.907, 16.919], [9.723, -0.705, 16.8], [17.351, -4.401, 16.786], [1.456, -4.306, 16.801], [9.605, -4.123, 16.751], [21.823, -0.907, 16.495], [5.789, -0.858, 16.333], [13.944, -0.832, 16.431], [22.093, -4.311, 16.459], [5.936, -4.26, 16.398], [14.026, -4.213, 16.35], [20.405, -1.773, 15.916], [4.308, -1.701, 15.916], [12.468, -1.658, 15.937], [20.734, -3.468, 15.819], [4.559, -3.415, 15.799], [12.628, -3.373, 15.801], [16.802, -1.769, 15.524], [0.742, -1.727, 15.573], [8.937, -1.581, 15.533], [16.841, -3.515, 15.358], [0.738, -3.488, 15.417], [8.849, -3.34, 15.388], [23.361, -4.129, 15.246], [7.226, -3.961, 15.234], [15.22, -4.074, 15.07], [23.293, -1.002, 14.989], [7.192, -0.915, 14.955], [15.224, -0.944, 14.9], [19.855, -1.114, 14.392], [3.674, -1.081, 14.404], [11.818, -1.026, 14.436], [19.692, -4.247, 14.436], [3.515, -4.21, 14.436], [11.617, -4.152, 14.412], [18.077, -1.66, 13.909], [1.919, -1.649, 13.899], [10.065, -1.6, 13.858], [17.9, -3.701, 13.966], [1.713, -3.677, 13.964], [9.818, -3.608, 13.936], [22.504, -3.542, 13.504], [6.334, -3.49, 13.502], [14.425, -3.51, 13.422], [22.507, -1.496, 13.286], [6.348, -1.462, 13.28], [14.422, -1.494, 13.251], [20.882, -0.905, 12.974], [4.713, -0.888, 12.985], [12.806, -0.881, 12.976], [20.868, -4.294, 12.788], [4.705, -4.278, 12.794], [12.796, -4.277, 12.778], [17.128, -0.872, 12.434], [0.959, -0.869, 12.432], [9.041, -0.842, 12.436], [17.33, -4.26, 12.395], [1.16, -4.257, 12.396], [9.239, -4.23, 12.393], [23.709, -1.682, 11.994], [7.549, -1.662, 11.996], [15.64, -1.681, 11.983], [23.908, -3.438, 11.982], [7.745, -3.418, 11.978], [15.844, -3.435, 11.966], [20.168, -1.717, 11.599], [4.006, -1.714, 11.61], [12.07, -1.715, 11.623], [20.165, -3.472, 11.402], [4.003, -3.472, 11.402], [12.084, -3.472, 11.402], [18.542, -4.076, 11.124], [2.381, -4.076, 11.124], [10.462, -4.076, 11.124], [18.51, -0.959, 10.96], [2.348, -0.959, 10.96], [10.429, -0.959, 10.96], [23.15, -1.081, 10.438], [6.989, -1.081, 10.438], [15.07, -1.081, 10.438], [23.004, -4.16, 10.406], [6.842, -4.16, 10.406], [14.923, -4.16, 10.406], [21.342, -1.602, 9.969], [5.18, -1.602, 9.969], [13.261, -1.602, 9.969], [21.195, -3.651, 9.987], [5.033, -3.651, 9.987], [13.114, -3.651, 9.987], [17.758, -3.51, 9.478], [1.597, -3.51, 9.478], [9.677, -3.51, 9.478], [17.726, -1.52, 9.306], [1.565, -1.52, 9.306], [9.645, -1.52, 9.306], [24.193, -0.891, 9.026], [8.032, -0.891, 9.026], [16.112, -0.891, 9.026], [24.214, -4.273, 8.824], [8.052, -4.273, 8.824], [16.133, -4.273, 8.824], [20.401, -0.852, 8.418], [4.24, -0.852, 8.418], [12.321, -0.852, 8.418], [20.672, -4.228, 8.41], [4.511, -4.228, 8.41], [12.592, -4.228, 8.41], [18.903, -1.69, 7.976], [2.741, -1.69, 7.976], [10.822, -1.69, 7.976], [19.171, -3.438, 7.983], [3.009, -3.438, 7.983], [11.09, -3.438, 7.983], [23.491, -1.665, 7.586], [7.33, -1.665, 7.586], [15.41, -1.665, 7.586], [23.561, -3.447, 7.369], [7.399, -3.447, 7.369], [15.48, -3.447, 7.369], [21.937, -4.098, 7.212], [5.776, -4.098, 7.212], [13.856, -4.098, 7.212], [21.839, -0.898, 7.146], [5.678, -0.898, 7.146], [13.758, -0.898, 7.146], [18.218, -1.148, 6.477], [2.056, -1.148, 6.477], [10.137, -1.148, 6.477], [18.209, -4.483, 6.793], [2.047, -4.483, 6.793], [10.128, -4.483, 6.793], [17.665, -2.562, 5.5], [1.503, -2.562, 5.5], [9.584, -2.562, 5.5], [16.575, -3.87, 6.081], [0.414, -3.87, 6.081], [8.494, -3.87, 6.081], [16.433, -0.589, 6.254], [0.271, -0.589, 6.254], [8.352, -0.589, 6.254], [6.82, -5.179, 18.832], [1.961, -8.657, 18.614], [21.628, -6.025, 18.681], [16.625, -9.481, 18.728], [11.64, -7.464, 18.842], [9.113, -9.018, 18.73], [4.443, -6.57, 18.79], [23.765, -4.624, 18.828], [18.96, -7.429, 18.871], [14.322, -5.94, 18.541], [6.806, -7.868, 18.851], [2.085, -6.143, 19.315], [21.616, -8.639, 18.922], [16.528, -7.0, 19.118], [11.926, -4.953, 18.979], [9.018, -6.463, 19.057], [4.528, -9.137, 18.861], [23.97, -7.197, 18.765], [19.26, -4.808, 18.938], [14.164, -8.495, 18.783], [8.278, -7.628, 21.07], [3.583, -5.261, 21.016], [22.933, -8.438, 21.006], [18.095, -6.21, 20.973], [13.178, -4.299, 21.017], [10.743, -6.04, 20.986], [5.891, -9.048, 21.024], [0.866, -7.026, 21.116], [20.505, -4.783, 21.04], [15.456, -8.029, 21.059], [8.319, -4.971, 21.018], [3.323, -7.866, 20.828], [22.85, -5.878, 20.915], [17.949, -8.761, 20.84], [13.172, -6.866, 20.805], [10.703, -8.619, 20.885], [5.888, -6.483, 20.941], [1.078, -4.419, 20.95], [20.518, -7.341, 20.907], [15.558, -5.43, 20.915], [9.838, -4.64, 23.067], [4.99, -7.726, 23.067], [24.384, -5.668, 23.067], [19.535, -8.754, 23.067], [14.687, -6.697, 23.067], [7.414, -6.183, 23.067], [2.566, -9.268, 23.067], [21.959, -7.211, 23.067], [17.111, -5.154, 23.067], [12.262, -8.24, 23.067], [9.838, -7.211, 23.067], [4.99, -5.154, 23.067], [24.384, -8.24, 23.067], [19.535, -6.183, 23.067], [14.687, -9.268, 23.067], [7.414, -8.754, 23.067], [2.566, -6.697, 23.067], [21.959, -4.64, 23.067], [17.111, -7.726, 23.067], [12.262, -5.668, 23.067], [6.606, -4.983, 25.213], [1.758, -8.068, 25.213], [21.151, -6.011, 25.213], [16.303, -9.097, 25.213], [11.454, -7.04, 25.213], [9.03, -8.583, 25.213], [4.182, -6.526, 25.213], [23.575, -4.468, 25.213], [18.727, -7.554, 25.213], [13.879, -5.497, 25.213], [6.606, -7.554, 25.213], [1.758, -5.497, 25.213], [21.151, -8.583, 25.213], [16.303, -6.526, 25.213], [11.454, -4.468, 25.213], [9.03, -6.011, 25.213], [4.182, -9.097, 25.213], [23.575, -7.04, 25.213], [18.727, -4.983, 25.213], [13.879, -8.068, 25.213]]}, "run_times": ["search of a film's placings with PET-MAD (224 atoms): 445 s on 16 vCPUs (AMD EPYC).", "r²SCAN+rVV10 relaxation of a slab, 5 runs (80 to 224 atoms): 109 to 1,351 s each on 16 vCPUs (Intel Xeon).", "r²SCAN+rVV10 levels of a slab (224 atoms): 213 s on 16 vCPUs (Intel Xeon)."]}